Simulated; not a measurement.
{"material": "W(110) on Zr-ended Zr₂SnC(0001) (211 MAX structure)", "family": "metal films on conducting carbides and nitrides", "design": {"metal": "W(110)", "substrate": "Zr2SnC(0001):Zr"}, "interface": "W(110) on Zr-ended Zr₂SnC(0001) (211 MAX structure)", "metal_structure": "bcc", "model": "A clean film on a clean face, at 0 K. It is strained to a common cell with at least six of its atoms to a layer, and never to a smaller one or a multiple of that, even where the two lattices match, so it usually meets the face at many different sites. The work of adhesion is the work to part them, or twice the metal's surface energy if that is less. The contact angle follows from it by the Young–Dupré equation.", "method": "r²SCAN+rVV10 with PAW at 450 eV, in the DFT code. The learned potential PET-MAD searched for the face's reconstruction and the film's placing, and DFT relaxed the lowest that it found, with the ceramic's lower half held and the film's outer layers rigid. There is no dipole correction. Each material's crystal and surface energy, and an insulator's band edges, were calculated once beforehand, and aren't among this design's timed runs.", "check_against_measurements": {"summary": "The work of adhesion was compared with published wetting, mostly read at second hand (Samsonov 1980, Xiao 1996, Nicholas 1998, Frage 2002, and others). Nearly all is of liquid drops, whose works were divided by 0.78, the median ratio of the liquids' measured tensions to the calculated surface energies. Only six pairs on these crystals were scored, too few for a verdict. Changes between Ag, Cu, Co and Ni on TiN were 0.89 J/m² off, against 1.68 for predicting none. The one change of substrate was 2.7 J/m² off, against a single doubtful angle for Co on ZrN, so the least change is supported only for a change of metal. On TiN and TiC, Ag, Cu, Co and Sn came out 0.5 to 1.2 J/m² too high. Pairs that reacted in the laboratory or were disputed were left out, though some are allowed here, such as Co on TiC. The angle was not scored, and the height is unchecked. Those six are all on the rock salt structure. Two that were found later, Cu on Mo₂C and Ag on Ti₂SnC, were missed by 0.1 and 0.2 J/m². The second was calculated to wet fully, so its value is just twice silver's surface energy. The other structures are unchecked, as are films of Sb, Bi and compounds.", "properties": {"work of adhesion": {"bar": "missed, with an error in a change of 1.30 J/m² where at most 0.45 was allowed, on 4 independent changes where 8 were needed", "least_change_taken_as_resolved": "1.5 J/m²"}}}, "warnings": ["This face's ending names its highest atoms, or an ionic crystal's highest cation, which needn't make up its whole outer plane."], "work_of_adhesion_J_per_m2": 4.68, "work_to_part_J_per_m2": 4.68, "work_to_part_before_sides_relax_J_per_m2": 4.87, "work_to_part_by_PET_MAD_J_per_m2": 4.35, "given_back_as_sides_relax_J_per_m2": {"film": 0.12, "ceramic": 0.07}, "contact_angle_degrees": 79, "metal_surface_energy_J_per_m2": 3.91, "ceramic_surface_energy_mean_of_both_faces_J_per_m2": 2.14, "first_layer_above_highest_ceramic_atom_angstrom": 2.56, "first_layer_to_nearest_ceramic_atom": {"W–Sn": {"least_angstrom": 7.62, "mean_angstrom": 7.65, "film_atoms": 11, "film_atoms_near_the_least": 11, "near_means_within_angstrom": 0.35}, "W–Zr": {"least_angstrom": 2.79, "mean_angstrom": 2.92, "film_atoms": 11, "film_atoms_near_the_least": 11, "near_means_within_angstrom": 0.35}, "W–C": {"least_angstrom": 3.88, "mean_angstrom": 4.07, "film_atoms": 11, "film_atoms_near_the_least": 10, "near_means_within_angstrom": 0.35}}, "in_the_top_angstrom_of_a_cell_of_the_bare_face": "1 Zr", "area_angstrom2": 78.5, "film_principal_strains": [0.0376, -0.027], "angle_as_laid_between_film_shortest_in_plane_bond_and_face_shortest_repeat_degrees": 10.9, "k_mesh": [4, 2, 1], "crystals": ["Zr₂SnC is indexed in P63/mmc, with a = 3.366 Å, c = 14.620 Å, as DFT relaxed it. It started from the Materials Project's entry mp-4613, which PET-MAD relaxed first."], "structure_relaxed_by_PET_MAD": {"cell_angstrom": [[-3.366, 5.829, 0.0], [-10.097, -5.829, 0.0], [0.0, 0.0, 32.731]], "elements": ["Sn", "Sn", "Sn", "Sn", "Sn", "Sn", "Sn", "Sn", "Zr", "Zr", "Zr", "Zr", "Zr", "Zr", "Zr", "Zr", "C", "C", "C", "C", "C", "C", "C", "C", "Zr", "Zr", "Zr", "Zr", "Zr", "Zr", "Zr", "Zr", "Sn", "Sn", "Sn", "Sn", "Sn", "Sn", "Sn", "Sn", "Zr", "Zr", "Zr", "Zr", "Zr", "Zr", "Zr", "Zr", "C", "C", "C", "C", "C", "C", "C", "C", "Zr", "Zr", "Zr", "Zr", "Zr", "Zr", "Zr", "Zr", "W", "W", "W", "W", "W", "W", "W", "W", "W", "W", "W", "W", "W", "W", "W", "W", "W", "W", "W", "W", "W", "W", "W", "W", "W", "W", "W", "W", "W", "W", "W", "W", "W", "W", "W", "W", "W", "W", "W", "W", "W", "W", "W", "W"], "positions_angstrom": [[-8.414, -0.97, 5.5], [-11.78, -0.97, 5.5], [-3.366, 1.944, 5.5], [-6.731, 1.944, 5.5], [-6.731, -3.885, 5.5], [-10.097, -3.885, 5.5], [-1.683, -0.97, 5.5], [-5.049, -0.97, 5.5], [-6.731, -1.944, 8.073], [-10.096, -1.944, 8.073], [-1.683, 0.971, 8.073], [-5.048, 0.971, 8.073], [-8.414, 0.971, 8.073], [-11.779, 0.971, 8.073], [-3.365, 3.886, 8.073], [-6.731, 3.886, 8.073], [-5.048, -2.914, 9.316], [-8.414, -2.914, 9.316], [-0.0, 0.0, 9.316], [-3.366, 0.0, 9.316], [-6.731, 0.0, 9.316], [-10.097, 0.0, 9.316], [-1.683, 2.915, 9.316], [-5.048, 2.915, 9.316], [-8.414, -0.972, 10.563], [-11.779, -0.972, 10.563], [-3.366, 1.943, 10.563], [-6.731, 1.943, 10.563], [-6.731, -3.886, 10.563], [-10.096, -3.886, 10.563], [-1.683, -0.972, 10.563], [-5.048, -0.972, 10.563], [-6.724, -1.958, 12.984], [-10.098, -1.952, 12.992], [-1.687, 0.974, 12.996], [-5.038, 0.978, 12.992], [-8.398, 0.967, 12.988], [-8.409, -4.871, 12.994], [-3.363, 3.895, 13.0], [-3.355, -1.941, 12.992], [-8.41, -0.964, 15.415], [-11.772, -0.966, 15.45], [-3.371, 1.975, 15.447], [-6.725, 1.971, 15.429], [-10.098, 1.938, 15.424], [-10.1, -3.893, 15.44], [-5.057, 4.879, 15.45], [-5.06, -0.957, 15.42], [-8.417, 2.938, 16.611], [-8.415, -2.931, 16.601], [-3.365, 5.842, 16.648], [-3.407, 0.022, 16.632], [-6.748, 0.001, 16.61], [-10.068, 0.004, 16.634], [-1.667, 2.912, 16.66], [-5.053, 2.952, 16.66], [-6.775, -1.971, 17.935], [-10.033, -1.942, 17.928], [-1.734, 0.936, 17.954], [-5.135, 0.998, 17.922], [-8.377, 1.034, 17.943], [-11.741, 0.969, 17.978], [-3.318, 3.942, 17.958], [-6.766, 3.919, 17.985], [-10.72, -1.486, 20.598], [-12.854, 0.059, 20.539], [-13.75, -2.696, 20.614], [-14.846, 1.74, 20.61], [-15.739, -1.007, 20.537], [-16.742, -3.744, 20.494], [-17.881, 0.53, 20.589], [-18.825, -2.071, 20.49], [-19.882, -4.705, 20.49], [-21.04, -0.48, 20.483], [-11.87, 2.786, 20.509], [-9.101, -0.991, 22.773], [-11.245, 0.621, 22.758], [-12.167, -2.044, 22.799], [-13.382, 2.189, 22.781], [-14.303, -0.475, 22.77], [-15.226, -3.141, 22.777], [-16.44, 1.09, 22.799], [-17.364, -1.575, 22.757], [-18.283, -4.2, 22.742], [-19.504, 0.04, 22.771], [-20.42, -2.583, 22.744], [-10.635, -1.534, 24.996], [-12.776, 0.055, 24.996], [-13.694, -2.594, 24.996], [-14.918, 1.645, 24.996], [-15.836, -1.004, 24.996], [-16.754, -3.654, 24.996], [-17.978, 0.585, 24.996], [-18.896, -2.064, 24.996], [-19.813, -4.714, 24.996], [-21.037, -0.475, 24.996], [-11.858, 2.705, 24.996], [-9.105, -1.004, 27.231], [-11.246, 0.585, 27.231], [-12.164, -2.064, 27.231], [-13.388, 2.175, 27.231], [-14.306, -0.475, 27.231], [-15.224, -3.124, 27.231], [-16.448, 1.115, 27.231], [-17.366, -1.534, 27.231], [-18.284, -4.184, 27.231], [-19.507, 0.055, 27.231], [-20.425, -2.594, 27.231]]}, "structure_relaxed_by_DFT": {"cell_angstrom": [[-3.366, 5.829, 0.0], [-10.097, -5.829, 0.0], [0.0, 0.0, 32.731]], "elements": ["Sn", "Sn", "Sn", "Sn", "Sn", "Sn", "Sn", "Sn", "Zr", "Zr", "Zr", "Zr", "Zr", "Zr", "Zr", "Zr", "C", "C", "C", "C", "C", "C", "C", "C", "Zr", "Zr", "Zr", "Zr", "Zr", "Zr", "Zr", "Zr", "Sn", "Sn", "Sn", "Sn", "Sn", "Sn", "Sn", "Sn", "Zr", "Zr", "Zr", "Zr", "Zr", "Zr", "Zr", "Zr", "C", "C", "C", "C", "C", "C", "C", "C", "Zr", "Zr", "Zr", "Zr", "Zr", "Zr", "Zr", "Zr", "W", "W", "W", "W", "W", "W", "W", "W", "W", "W", "W", "W", "W", "W", "W", "W", "W", "W", "W", "W", "W", "W", "W", "W", "W", "W", "W", "W", "W", "W", "W", "W", "W", "W", "W", "W", "W", "W", "W", "W", "W", "W", "W", "W"], "positions_angstrom": [[-8.414, -0.97, 5.5], [-11.78, -0.97, 5.5], [-3.366, 1.944, 5.5], [-6.731, 1.944, 5.5], [-6.731, -3.885, 5.5], [-10.097, -3.885, 5.5], [-1.683, -0.97, 5.5], [-5.049, -0.97, 5.5], [-6.731, -1.944, 8.073], [-10.096, -1.944, 8.073], [-1.683, 0.971, 8.073], [-5.048, 0.971, 8.073], [-8.414, 0.971, 8.073], [-11.779, 0.971, 8.073], [-3.365, 3.886, 8.073], [-6.731, 3.886, 8.073], [-5.048, -2.914, 9.316], [-8.414, -2.914, 9.316], [-0.0, 0.0, 9.316], [-3.366, 0.0, 9.316], [-6.731, 0.0, 9.316], [-10.097, 0.0, 9.316], [-1.683, 2.915, 9.316], [-5.048, 2.915, 9.316], [-8.414, -0.972, 10.563], [-11.779, -0.972, 10.563], [-3.366, 1.943, 10.563], [-6.731, 1.943, 10.563], [-6.731, -3.886, 10.563], [-10.096, -3.886, 10.563], [-1.683, -0.972, 10.563], [-5.048, -0.972, 10.563], [-6.733, -1.931, 12.964], [-10.098, -1.939, 12.975], [-1.698, 0.984, 12.979], [-5.05, 0.994, 12.974], [-8.414, 0.987, 12.969], [-8.425, -4.857, 12.974], [-3.373, 3.897, 12.983], [-3.37, -1.921, 12.972], [-8.397, -0.965, 15.384], [-11.758, -0.976, 15.409], [-3.364, 1.963, 15.408], [-6.716, 1.967, 15.385], [-10.09, 1.931, 15.382], [-10.089, -3.896, 15.405], [-5.05, 4.867, 15.405], [-5.056, -0.963, 15.381], [-8.411, 2.936, 16.583], [-8.398, -2.934, 16.595], [-3.351, 5.838, 16.629], [-3.402, 0.013, 16.616], [-6.739, 0.001, 16.601], [-10.05, 0.006, 16.608], [-1.66, 2.902, 16.642], [-5.048, 2.945, 16.637], [-6.76, -1.983, 17.915], [-10.014, -1.935, 17.902], [-1.72, 0.924, 17.905], [-5.123, 0.988, 17.898], [-8.364, 1.036, 17.923], [-11.715, 0.953, 17.933], [-3.315, 3.929, 17.908], [-6.769, 3.907, 17.945], [-10.725, -1.478, 20.564], [-12.858, 0.069, 20.496], [-13.747, -2.687, 20.56], [-14.865, 1.722, 20.558], [-15.734, -1.017, 20.496], [-16.721, -3.732, 20.459], [-17.893, 0.521, 20.565], [-18.817, -2.085, 20.463], [-19.887, -4.684, 20.459], [-21.054, -0.482, 20.434], [-11.9, 2.777, 20.47], [-9.102, -0.986, 22.723], [-11.244, 0.617, 22.711], [-12.162, -2.045, 22.743], [-13.391, 2.182, 22.729], [-14.305, -0.478, 22.716], [-15.22, -3.136, 22.73], [-16.447, 1.092, 22.743], [-17.368, -1.572, 22.711], [-18.279, -4.196, 22.689], [-19.507, 0.036, 22.723], [-20.43, -2.586, 22.689], [-10.633, -1.536, 24.945], [-12.775, 0.053, 24.945], [-13.693, -2.596, 24.945], [-14.917, 1.643, 24.945], [-15.835, -1.006, 24.945], [-16.752, -3.656, 24.945], [-17.976, 0.583, 24.945], [-18.894, -2.066, 24.945], [-19.812, -4.716, 24.945], [-21.036, -0.477, 24.945], [-11.857, 2.703, 24.945], [-9.104, -1.006, 27.181], [-11.245, 0.583, 27.181], [-12.163, -2.066, 27.181], [-13.387, 2.173, 27.181], [-14.305, -0.477, 27.181], [-15.223, -3.126, 27.181], [-16.446, 1.113, 27.181], [-17.364, -1.536, 27.181], [-18.282, -4.186, 27.181], [-19.506, 0.053, 27.181], [-20.424, -2.596, 27.181]]}, "notes_on_the_results": {"warnings": ["The ceramic itself would cleave for less than the work of adhesion, at 4.29 J/m²."]}, "run_times": ["search of a film's placings with PET-MAD (108 atoms): 44 s on 16 vCPUs (Intel Xeon).", "r²SCAN+rVV10 relaxation of a slab, 5 runs (44 to 108 atoms): 32 to 173 s each on 16 vCPUs (AMD EPYC)."]}